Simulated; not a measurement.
{"series": "Ions by the loss of NMe2 from Ti(NMe2)ₙ, in the gas", "what_changes": "the number of NMe2 ligands, n", "about": "These values are gathered from the members' own records, and the series may have further members that aren't given here. A pair of members is compared in the methods that have both. The methods disagree on it if two put it in opposite orders, each by more than any stated margin, and it's otherwise too close to tell if one is within that margin. Signs are counted likewise. A percentage is null where the mean size is within the margin. Agreement between methods doesn't show that they're right.", "quantities": [{"quantity": "the threshold at 0 K of dissociative attachment, with the electron on what is lost, in eV", "methods_and_checks": ["A threshold is the least energy that an electron has to bring for the parts at rest, with no barrier or resonance calculated, and a negative one means that the step gives out energy. Single points in PySCF, in a triple-zeta basis with diffuse functions (quadruple zeta for CCSD(T)), on ωB97X-D3(BJ) structures, with a shared spin–orbit shift and, unless the value is vertical, zero-point energy. A member may never have been made. Each ion has the lowest form that any start reached. Other isomers weren't searched for, and may lie lower. Thresholds of attachment aren't checked against measurements."], "members": [{"member": "e⁻ + Ti(NMe2) → Ti + NMe2⁻", "note": "The methods disagree on the spin of Ti: the quintet is lower in r²SCAN-D4, by up to 0.37 eV. The relaxed Ti is taken as the triplet in every method. The doublet of Ti(NMe2) lies too close to its quartet to be sure of its spin.", "ωB97M-V": 2.22, "PBE0-D3(BJ)": 2.7, "r²SCAN-D4": 3.07, "B2GP-PLYP-D3(BJ)": 2.28, "CCSD(T)": 2.31}, {"member": "e⁻ + Ti(NMe2)2 → Ti(NMe2) + NMe2⁻", "note": "The doublet of Ti(NMe2) lies too close to its quartet to be sure of its spin.", "ωB97M-V": 2.99, "PBE0-D3(BJ)": 3.03, "r²SCAN-D4": 3.08, "B2GP-PLYP-D3(BJ)": 3.16, "CCSD(T)": 3.29}, {"member": "e⁻ + Ti(NMe2)3 → Ti(NMe2)2 + NMe2⁻", "ωB97M-V": 3.1, "PBE0-D3(BJ)": 3.04, "r²SCAN-D4": 3.01, "B2GP-PLYP-D3(BJ)": 3.2}, {"member": "e⁻ + Ti(NMe2)4 → Ti(NMe2)3 + NMe2⁻", "ωB97M-V": 2.79, "PBE0-D3(BJ)": 2.86, "r²SCAN-D4": 2.93, "B2GP-PLYP-D3(BJ)": 3.17}], "agreement": {"margin": 0.05, "all methods": {"on_each_member's_sign": {"agree": 4, "disagree": 0}, "on_each_pair's_order": {"agree": 0, "disagree": 3, "too_close_to_tell": 3}}, "PBE0-D3(BJ) against ωB97M-V": {"on_each_member's_sign": {"agree": 4, "disagree": 0}, "on_each_pair's_order": {"agree": 5, "disagree": 0, "too_close_to_tell": 1}, "mean_difference": 0.132, "mean_absolute_difference_as_percent_of_the_mean_size": 5.9, "mean_absolute_difference_in_changes_between_members_as_percent_of_their_mean_size": 58.1}, "r²SCAN-D4 against ωB97M-V": {"on_each_member's_sign": {"agree": 4, "disagree": 0}, "on_each_pair's_order": {"agree": 2, "disagree": 3, "too_close_to_tell": 1}, "mean_difference": 0.247, "mean_absolute_difference_as_percent_of_the_mean_size": 10.5, "mean_absolute_difference_in_changes_between_members_as_percent_of_their_mean_size": 101.1}, "B2GP-PLYP-D3(BJ) against ωB97M-V": {"on_each_member's_sign": {"agree": 4, "disagree": 0}, "on_each_pair's_order": {"agree": 3, "disagree": 0, "too_close_to_tell": 3}, "mean_difference": 0.177, "mean_absolute_difference_as_percent_of_the_mean_size": 6.4, "mean_absolute_difference_in_changes_between_members_as_percent_of_their_mean_size": 36.3}, "CCSD(T) against ωB97M-V": {"on_each_member's_sign": {"agree": 2, "disagree": 0}, "on_each_pair's_order": {"agree": 1, "disagree": 0}, "mean_difference": 0.195, "mean_absolute_difference_as_percent_of_the_mean_size": 7.5, "mean_absolute_difference_in_changes_between_members_as_percent_of_their_mean_size": 27.3}}}, {"quantity": "the threshold at 0 K of dissociative ionisation, in eV", "methods_and_checks": ["A threshold is the least energy that an electron has to bring for the parts at rest, with no barrier or resonance calculated, and a negative one means that the step gives out energy. Single points in PySCF, in a triple-zeta basis with diffuse functions (quadruple zeta for CCSD(T)), on ωB97X-D3(BJ) structures, with a shared spin–orbit shift and, unless the value is vertical, zero-point energy. A member may never have been made. Each ion has the lowest form that any start reached. Other isomers weren't searched for, and may lie lower. The check that follows covers only the members that are marked as within it. On 16 measured thresholds of dissociative ionisation (of halomethanes, three hydrides and three carbonyls), ωB97M-V is off by a mean of 0.25 eV (2.1%), which passes the limit of 3% that was set beforehand, as do its trends."], "members": [{"member": "e⁻ + Ti(NMe2) → Ti⁺ + NMe2 + 2 e⁻", "note": "ωB97M-V is 0.62 eV from CCSD(T) for this value, so the main value is unsure. The doublet of Ti(NMe2) lies too close to its quartet to be sure of its spin.", "ωB97M-V": 9.28, "PBE0-D3(BJ)": 9.52, "r²SCAN-D4": 9.59, "B2GP-PLYP-D3(BJ)": 9.56, "CCSD(T)": 9.9}, {"member": "e⁻ + Ti(NMe2)2 → Ti(NMe2)⁺ + NMe2 + 2 e⁻", "note": "ωB97M-V is 0.45 eV from CCSD(T) for this value, so the main value is unsure. In B2GP-PLYP-D3(BJ), Ti(NMe2)⁺ slid away from the electronic state that it started in.", "ωB97M-V": 9.26, "PBE0-D3(BJ)": 9.32, "r²SCAN-D4": 9.34, "B2GP-PLYP-D3(BJ)": 9.51, "CCSD(T)": 9.72}, {"member": "e⁻ + Ti(NMe2)3 → Ti(NMe2)2⁺ + NMe2 + 2 e⁻", "ωB97M-V": 9.27, "PBE0-D3(BJ)": 9.16, "r²SCAN-D4": 9.18, "B2GP-PLYP-D3(BJ)": 9.32}, {"member": "e⁻ + Ti(NMe2)4 → Ti(NMe2)3⁺ + NMe2 + 2 e⁻", "ωB97M-V": 9.01, "PBE0-D3(BJ)": 8.86, "r²SCAN-D4": 8.73, "B2GP-PLYP-D3(BJ)": 8.93}], "agreement": {"margin": 0.05, "all methods": {"on_each_member's_sign": {"agree": 4, "disagree": 0}, "on_each_pair's_order": {"agree": 3, "disagree": 0, "too_close_to_tell": 3}}, "PBE0-D3(BJ) against ωB97M-V": {"on_each_member's_sign": {"agree": 4, "disagree": 0}, "on_each_pair's_order": {"agree": 3, "disagree": 0, "too_close_to_tell": 3}, "mean_difference": 0.01, "mean_absolute_difference_as_percent_of_the_mean_size": 1.5, "mean_absolute_difference_in_changes_between_members_as_percent_of_their_mean_size": 163.4}, "r²SCAN-D4 against ωB97M-V": {"on_each_member's_sign": {"agree": 4, "disagree": 0}, "on_each_pair's_order": {"agree": 3, "disagree": 0, "too_close_to_tell": 3}, "mean_difference": 0.005, "mean_absolute_difference_as_percent_of_the_mean_size": 2.1, "mean_absolute_difference_in_changes_between_members_as_percent_of_their_mean_size": 236.6}, "B2GP-PLYP-D3(BJ) against ωB97M-V": {"on_each_member's_sign": {"agree": 4, "disagree": 0}, "on_each_pair's_order": {"agree": 3, "disagree": 0, "too_close_to_tell": 3}, "mean_difference": 0.125, "mean_absolute_difference_as_percent_of_the_mean_size": 1.8, "mean_absolute_difference_in_changes_between_members_as_percent_of_their_mean_size": 156.1}, "CCSD(T) against ωB97M-V": {"on_each_member's_sign": {"agree": 2, "disagree": 0}, "on_each_pair's_order": {"agree": 0, "disagree": 0, "too_close_to_tell": 1}, "mean_difference": 0.54, "mean_absolute_difference_as_percent_of_the_mean_size": 5.8, "mean_absolute_difference_in_changes_between_members_as_percent_of_their_mean_size": null}}}, {"quantity": "the threshold at 0 K of dissociative attachment, with the electron on what remains, in eV", "methods_and_checks": ["A threshold is the least energy that an electron has to bring for the parts at rest, with no barrier or resonance calculated, and a negative one means that the step gives out energy. Single points in PySCF, in a triple-zeta basis with diffuse functions (quadruple zeta for CCSD(T)), on ωB97X-D3(BJ) structures, with a shared spin–orbit shift and, unless the value is vertical, zero-point energy. A member may never have been made. Each ion has the lowest form that any start reached. Other isomers weren't searched for, and may lie lower. Thresholds of attachment aren't checked against measurements."], "members": [{"member": "e⁻ + Ti(NMe2) → Ti⁻ + NMe2", "note": "The doublet of Ti(NMe2) lies too close to its quartet to be sure of its spin.", "ωB97M-V": 2.63, "PBE0-D3(BJ)": 2.71, "r²SCAN-D4": 2.64, "B2GP-PLYP-D3(BJ)": 2.86, "CCSD(T)": 2.92}, {"member": "e⁻ + Ti(NMe2)2 → Ti(NMe2)⁻ + NMe2", "ωB97M-V": 2.69, "PBE0-D3(BJ)": 2.86, "r²SCAN-D4": 3.0, "B2GP-PLYP-D3(BJ)": 2.93, "CCSD(T)": 2.94}, {"member": "e⁻ + Ti(NMe2)3 → Ti(NMe2)2⁻ + NMe2", "note": "In the reference determinant of B2GP-PLYP-D3(BJ), Ti(NMe2)2⁻ is a mixture of spins (⟨S²⟩ is 1.41, against 0.75 for a pure doublet), which makes B2GP-PLYP-D3(BJ) less sure.", "ωB97M-V": 3.17, "PBE0-D3(BJ)": 3.19, "r²SCAN-D4": 3.22, "B2GP-PLYP-D3(BJ)": 3.49}, {"member": "e⁻ + Ti(NMe2)4 → Ti(NMe2)3⁻ + NMe2", "note": "The singlet of Ti(NMe2)3⁻ lies too close to its triplet to be sure of its spin.", "ωB97M-V": 3.22, "PBE0-D3(BJ)": 3.18, "r²SCAN-D4": 3.32, "B2GP-PLYP-D3(BJ)": 3.68}], "agreement": {"margin": 0.05, "all methods": {"on_each_member's_sign": {"agree": 4, "disagree": 0}, "on_each_pair's_order": {"agree": 4, "disagree": 0, "too_close_to_tell": 2}}, "PBE0-D3(BJ) against ωB97M-V": {"on_each_member's_sign": {"agree": 4, "disagree": 0}, "on_each_pair's_order": {"agree": 5, "disagree": 0, "too_close_to_tell": 1}, "mean_difference": 0.0575, "mean_absolute_difference_as_percent_of_the_mean_size": 2.6, "mean_absolute_difference_in_changes_between_members_as_percent_of_their_mean_size": 30.7}, "r²SCAN-D4 against ωB97M-V": {"on_each_member's_sign": {"agree": 4, "disagree": 0}, "on_each_pair's_order": {"agree": 5, "disagree": 0, "too_close_to_tell": 1}, "mean_difference": 0.118, "mean_absolute_difference_as_percent_of_the_mean_size": 4.0, "mean_absolute_difference_in_changes_between_members_as_percent_of_their_mean_size": 42.2}, "B2GP-PLYP-D3(BJ) against ωB97M-V": {"on_each_member's_sign": {"agree": 4, "disagree": 0}, "on_each_pair's_order": {"agree": 5, "disagree": 0, "too_close_to_tell": 1}, "mean_difference": 0.313, "mean_absolute_difference_as_percent_of_the_mean_size": 10.7, "mean_absolute_difference_in_changes_between_members_as_percent_of_their_mean_size": 34.2}, "CCSD(T) against ωB97M-V": {"on_each_member's_sign": {"agree": 2, "disagree": 0}, "on_each_pair's_order": {"agree": 0, "disagree": 0, "too_close_to_tell": 1}, "mean_difference": 0.27, "mean_absolute_difference_as_percent_of_the_mean_size": 10.2, "mean_absolute_difference_in_changes_between_members_as_percent_of_their_mean_size": 66.7}}}]}